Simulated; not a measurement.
{"formula": "SiO2", "space_group": "C2/m", "property": "electronic permittivity and Born charges", "method": {"name": "HSE06 perturbation theory, with the ions held, on the structure from r²SCAN", "program": "dft", "known_error": "In our tests of HSE06 on 19 crystals without moments, the electronic permittivity was typically 2% from the measured one, and at worst 35% too low."}, "notes": ["The indices and the reflectance, at normal incidence, hold well below the gap and above the vibrations, and the polarisability is by Clausius and Mossotti's relation. A single permittivity is a mean over directions, and the single index and the reflectance follow from the mean electronic permittivity. The principal indices are listed lowest first, and the birefringence is their spread.", "Tensors have x along a and y in the plane of a and b, and a Born tensor is that of the atom at its site's listed position, with a row for each direction of the field. An element's sites are numbered in the structure's order.", "The structure's stability wasn't tested in HSE06.", "The remaining notes are on the crystal's structure and ground state.", "A real form can lie above another if it is made at high pressure or temperature. DFT can also misrank two forms, as r²SCAN puts rutile above anatase, and hcp Co above bcc.", "The gap in r²SCAN is typically 20 to 30% too narrow, by our tests."], "caution": "The crystal's structure or ground state is in some doubt; see the notes after the results.", "values": {"electronic_permittivity": 1.85, "refractive_index": 1.36, "principal_refractive_indices": [1.349, 1.362, 1.367], "birefringence": 0.018, "reflectance_below_the_gap": 0.023, "electronic_polarisability_Å3_per_formula_unit": 2.98, "electronic_permittivity_tensor": [[1.82, 0, 0], [0, 1.86, 0], [0, 0, 1.87]], "born_charges_e": [{"site": "Si1", "mean": 3.15, "tensor": [[2.86, 0.24, -0.19], [0.29, 3.34, -0.37], [-0.19, -0.3, 3.24]]}, {"site": "Si2", "mean": 3.44, "tensor": [[3.62, 0.7, 0.09], [0.32, 3.16, 0.19], [-0.01, -0.03, 3.53]]}, {"site": "Si3", "mean": 3.17, "tensor": [[2.92, 0.27, 0.14], [0.34, 3.36, 0.37], [0.22, 0.34, 3.22]]}, {"site": "O1", "mean": -1.73, "tensor": [[-2.45, -0.08, 0.92], [-0.05, -0.96, -0.15], [1.01, -0.15, -1.77]]}, {"site": "O2", "mean": -1.71, "tensor": [[-2.41, 0, -0.95], [0, -0.98, 0], [-0.98, 0, -1.73]]}, {"site": "O3", "mean": -1.58, "tensor": [[-0.94, 0, 0.09], [0, -2.74, 0], [0.07, 0, -1.06]]}, {"site": "O4", "mean": -1.59, "tensor": [[-0.97, 0, -0.07], [0, -2.77, 0], [-0.07, 0, -1.02]]}, {"site": "O5", "mean": -1.54, "tensor": [[-2.47, -0.01, 0.09], [-0.02, -1.08, -0.15], [0.07, -0.15, -1.09]]}, {"site": "O6", "mean": -1.66, "tensor": [[-1.27, -0.67, 0.45], [-0.54, -2.03, 0.83], [0.41, 0.88, -1.69]]}, {"site": "O7", "mean": -1.57, "tensor": [[-0.96, -0.13, -0.06], [-0.11, -1.09, 0.01], [-0.08, 0, -2.67]]}, {"site": "O8", "mean": -1.67, "tensor": [[-1.32, -0.69, -0.52], [-0.58, -1.94, -0.93], [-0.44, -0.88, -1.75]]}]}, "measured": ["Measured on SiO2 (phase not stated): electronic permittivity 2.3 (square of refractive index).", "Measured on SiO2 (amorphous): electronic permittivity 2.13.", "Measured on SiO2 (amorphous): electronic permittivity 2.13 (293 K, square of refractive index).", "Measured on SiO2 (quartz, P3121): refractive index 1.553 (at 589.3 nm, 293 K).", "Measured on SiO2 (quartz, P3121): refractive index 1.544 (optical frequencies).", "Measured on SiO2 (quartz (amethyst), P3121): size of the birefringence 0.009 (single crystal).", "Measured on SiO2 (quartz, P3121): size of the birefringence 0.0087 (single crystal, at 1053 nm).", "Measured on SiO2 (quartz, P3121): size of the birefringence 0.009 (approximate value)."], "structure": {"cell": {"a": 10.447, "b": 15.105, "c": 8.938, "beta": 105.59}, "sites": [["Si", "8j", 0.0976, 0.1023, 0.3108], ["Si", "8j", 0.148, 0.2557, 0.1051], ["Si", "8j", 0.1958, 0.1025, 0.6702], ["O", "4e", 0.25, 0.25, 0], ["O", "4g", 0, 0.2745, 0], ["O", "4i", 0.1197, 0, 0.2728], ["O", "4i", 0.2373, 0, 0.7037], ["O", "8j", 0.0591, 0.122, 0.7166], ["O", "8j", 0.1541, 0.163, 0.1961], ["O", "8j", 0.1761, 0.1241, 0.4886], ["O", "8j", 0.1886, 0.3358, 0.228]], "relaxed_in": "r²SCAN", "starting_structure": "a measured one from the Crystallography Open Database"}, "ground_state": {"method": "r²SCAN", "program": "dft", "energy_above_hull_meV_per_atom": 21, "magnetic_order": "none"}, "notes_on_the_results": {"notes": ["The remaining notes are on the crystal's structure and ground state.", "The crystal lies 21 meV per atom above another structure of this formula, a measured one (COD 9005017) in space group P3_221."]}, "run_times": {"this_property": ["HSE06 single point (36 atoms, 5 k-points): 11 s on 16 vCPUs (AMD EPYC).", "HSE06 DFPT permittivity and Born charges with their ground state (36 atoms, 5 k-points, further k-points of its own for the field's response): 63 s on 32 vCPUs (Intel Xeon).", "Together these used 37 vCPU-minutes."]}}